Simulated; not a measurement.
{"formula": "C6H12ClCuNO5", "space_group": "Cc", "property": "relaxed structure and formation energy", "method": {"name": "r²SCAN+rVV10", "program": "dft", "known_error": "On molecular and organic crystals with hydrogen in our tests, none with a Hubbard U, it put 14 formation energies 0.1 eV per atom below their measured enthalpies, and made volumes 5% too small, on average. Its competing phases and elements may have used any of our builds. Put on one zero, their energies agreed within 0.13 meV per atom in nine of ten, but about one magnetic run in fifty ended in another state."}, "notes": ["The hull is built from a list of measured and predicted phases of these elements, in the same method. Most of those were relaxed by a learned potential and then loosely by DFT, which in a few left the potential's cell as it was.", "In our tests the cohesive energies of 22 transition metals missed by 0.4 eV per atom on average, and a compound carries its elements' errors in proportion.", "The formation energy leaves out zero-point energy, which matters with so much hydrogen, and in our tests those of compounds rich in N–H bonds lay 0.06 to 0.19 eV per atom below their measured enthalpies.", "An organic compound can lie far above the hull and still keep, since its bonds change only over high barriers.", "The groups are judged by their atoms' distances, and leave out bonds to metals.", "A label such as H1 counts that element's sites, in the structure's order.", "The formation energy is relative to N₂ molecules, H₂ molecules, fcc Cu, graphite, O₂ molecules and Cl₂ molecules.", "Our list of phases has no other structure of this formula, so none was compared.", "r²SCAN binds monovalent Cu in oxides too weakly against divalent Cu and the metal, by about 0.1 eV for each Cu atom in our test against measurement. So it makes Cu₂O unstable against CuO and Cu, though the real one is stable. r²SCAN binds monovalent Cu in halides too weakly against divalent Cu and the metal, by 0.3 to 0.5 eV for each Cu atom in our tests against measurement. So it makes the real CuCl, CuBr and CuI unstable, and halides with less Cu too stable.", "Without a U, the gap in r²SCAN+rVV10 of a compound with moments on an open d shell can be several times too narrow.", "r²SCAN+rVV10 can choose the wrong magnetic order, or give one to a crystal that really has none."], "caution": "Some of these results are doubtful; see the notes after them.", "values": {"formation_energy_eV_per_atom": -0.541, "energy_above_hull_meV_per_atom": 194, "cohesive_energy_eV_per_atom": 4.34, "band_gap_eV": 1.64, "gap_is_direct": false, "least_direct_gap_eV": 1.72, "density_g_per_cm3": 2.09, "volume_Å3_per_atom": 8.46, "magnetic_order": "ferromagnetic", "kind_of_order_is_decided_in_this_method": false, "net_moment_μB_per_formula_unit": 1.0, "covalent_groups_of_non_metals_per_formula_unit": {"C6H12NO5": 1}, "dimensions_of_bonding": 1, "is_polar": true, "nearest_neighbours_Å": {"H–O": 0.98, "N–H": 1.02, "H–C": 1.09, "C–O": 1.24, "N–C": 1.47, "Cu–O": 1.95, "Cu–Cl": 2.22}, "neighbours": {"N": "1 H at 1.02 Å, 2 C at 1.47 and 1.49 Å (C–N–C 117°) and 1 Cu at 2.00 Å", "H1": "1 N at 1.02 Å, facing 1 Cl at 2.54 Å (N–H···Cl 129°)", "H2, H4 and H10": "1 O at 0.98 to 0.99 Å, facing 1 O at 1.71 to 1.74 Å (O–H···O 161 to 179°)", "H3, H5, H6, H7, H8, H9, H11 and H12": "1 C at 1.09 to 1.10 Å", "Cu": "3 O (1 at 1.95, 1 at 2.02 and 1 at 2.62 Å), 1 N at 2.00 Å and 2 Cl at 2.22 and 2.70 Å [CuO₃NCl₂ octahedron, uneven bonds, angles 70 to 105°]", "C1, C4 and C5": "2 H at 1.09 to 1.10 Å (108 to 109° apart), 1 O at 1.42 to 1.44 Å and 1 C at 1.53 Å (O–C–C 110 to 111°)", "C2": "1 N at 1.49 Å and 3 C at 1.53 Å", "C3": "2 O at 1.24 and 1.28 Å (123° apart) and 1 C at 1.51 Å", "C6": "2 H at 1.09 Å (107° apart), 1 N at 1.47 Å and 1 C at 1.51 Å (N–C–C 111°)", "O1": "1 H at 0.98 Å, 1 C at 1.42 Å and 1 Cu at 2.62 Å (C–O–Cu 104°)", "O2": "1 C at 1.24 Å", "O3": "1 H at 0.99 Å, 1 C at 1.44 Å and 1 Cu at 2.02 Å (C–O–Cu 110°)", "O4": "1 C at 1.28 Å and 1 Cu at 1.95 Å (C–O–Cu 114°)", "O5": "1 H at 0.99 Å and 1 C at 1.42 Å", "Cl": "2 Cu at 2.22 and 2.70 Å (120° apart)"}, "shortest_distances_of_other_pairs_Å": {"Cu–C": 2.74}, "lowest_mixture_of_other_formulas": [{"formula": "H2O", "space_group": "R-3", "share_of_atoms": 0.462, "formation_energy_eV_per_atom": -1.067, "structure_is_from": "the Materials Project"}, {"formula": "NH4Cl", "space_group": "P-43m", "share_of_atoms": 0.231, "formation_energy_eV_per_atom": -0.706, "structure_is_from": "the Materials Project"}, {"formula": "C", "share_of_atoms": 0.211}, {"formula": "CO2", "space_group": "Pa-3", "share_of_atoms": 0.058, "formation_energy_eV_per_atom": -1.384, "structure_is_from": "the Materials Project"}, {"formula": "Cu", "share_of_atoms": 0.038}], "energy_above_that_mixture_meV_per_atom": 194}, "structure": {"cell": {"a": 7.863, "b": 19.814, "c": 5.994, "beta": 109.53}, "sites": [["N", "4a", 0.0002, 0.116, -0.0005], ["H", "4a", 0.0063, 0.0771, 0.1142], ["H", "4a", 0.0468, 0.2309, 0.5459], ["H", "4a", 0.1638, 0.2454, 0.9618], ["H", "4a", 0.1844, 0.0745, 0.5814], ["H", "4a", 0.2342, 0.1966, 0.3319], ["H", "4a", 0.2842, 0.0348, 0.0559], ["H", "4a", 0.3046, 0.2033, 0.8302], ["H", "4a", 0.3673, 0.3359, 0.7116], ["H", "4a", 0.3968, 0.0891, 0.9155], ["H", "4a", 0.4471, 0.0992, 0.5287], ["H", "4a", 0.4327, 0.1721, 0.2732], ["H", "4a", 0.4356, 0.2813, 0.5271], ["Cu", "4a", 0.3872, 0.4231, 0.1759], ["C", "4a", 0.177, 0.1998, 0.864], ["C", "4a", 0.186, 0.1372, 0.0174], ["C", "4a", 0.195, 0.3353, 0.3533], ["C", "4a", 0.2663, 0.0764, 0.9317], ["C", "4a", 0.2996, 0.1551, 0.2715], ["C", "4a", 0.3812, 0.3313, 0.5372], ["O", "4a", 0.0299, 0.1947, 0.6481], ["O", "4a", 0.0757, 0.2963, 0.3669], ["O", "4a", 0.1446, 0.0535, 0.706], ["O", "4a", 0.1686, 0.3789, 0.1867], ["O", "4a", 0.32, 0.0985, 0.4245], ["Cl", "4a", 0.2753, 0.4584, 0.8034]], "relaxed_in": "r²SCAN+rVV10", "before_relaxation": {"source": "a measured one from the Crystallography Open Database", "space_group": "Cc", "cell": {"a": 7.884, "b": 20.134, "c": 6.089, "beta": 109.32}, "sites": [["N", "4a", 0, 0.1156, 0], ["H", "4a", 0.0088, 0.0804, 0.0923], ["H", "4a", 0.0468, 0.2187, 0.5813], ["H", "4a", 0.1618, 0.2374, 0.9511], ["H", "4a", 0.1799, 0.0684, 0.6343], ["H", "4a", 0.2471, 0.1906, 0.3224], ["H", "4a", 0.286, 0.0408, 0.0441], ["H", "4a", 0.2907, 0.2027, 0.8372], ["H", "4a", 0.3702, 0.3388, 0.6934], ["H", "4a", 0.3783, 0.0886, 0.9135], ["H", "4a", 0.4198, 0.0958, 0.4903], ["H", "4a", 0.4196, 0.1674, 0.2693], ["H", "4a", 0.4345, 0.2892, 0.5384], ["Cu", "4a", 0.3853, 0.4217, 0.1818], ["C", "4a", 0.1783, 0.1981, 0.8681], ["C", "4a", 0.1855, 0.1365, 0.0174], ["C", "4a", 0.1967, 0.3347, 0.3582], ["C", "4a", 0.2643, 0.0765, 0.931], ["C", "4a", 0.3011, 0.1537, 0.2671], ["C", "4a", 0.3812, 0.3325, 0.5408], ["O", "4a", 0.0343, 0.1926, 0.6548], ["O", "4a", 0.0812, 0.2957, 0.3738], ["O", "4a", 0.1417, 0.0541, 0.7104], ["O", "4a", 0.1695, 0.377, 0.1925], ["O", "4a", 0.3175, 0.0982, 0.418], ["Cl", "4a", 0.2763, 0.4584, 0.8179]]}}, "measured": ["Measured at an unlisted temperature: a = 7.884 Å, b = 20.134 Å, c = 6.089 Å and β = 109.32° (Acta Crystallographica, Section C, 2001; COD 2011721). The relaxed volume is 3.5% smaller. In the measured cell, the relaxed fractional coordinates put every atom but H within 0.07 Å of its measured place, and every H within 0.34 Å. A measured place of H is often rough, above all where it was found with X-rays, which hardly see H and put it too near the atom that it is bonded to."], "notes_on_the_results": {"notes": ["DFT reaches this structure both by itself and after a learned potential has taken the relaxation's first steps. No distortion of lower symmetry was looked for, except any that an order of spins or orbitals brings, so the crystal may be unstable against one.", "Through its 1 N, 3 O and 2 Cl, Cu shares corners with 2 Cu (Cu–Cl–Cu 120°). That count leaves out C.", "The strongest bonds, judged by their lengths, form chains, and the shortest contact between those is H–O at 1.74 Å. Between atoms other than H it is O–O at 2.70 Å.", "The magnetic order is undecided, since the lowest states are too close to rank with confidence.", "The band gap runs from the top of the valence bands at a point near k = (0.37, 1, 0.07) in the majority spin to the bottom of the conduction bands at the zone-boundary point k = (0.5, 0.5, 0) in the other. At their nearest, the two edges' k-points lie 0.19 Å⁻¹ apart. The least direct gap within one spin lies at a point near k = (0.21, 1, 0.13). Here k is in the reciprocal axes of the conventional cell."]}, "run_times": {"relaxation_and_ground_state": ["The learned potential PET-MAD, first guess at the structure, which DFT may not use (52 atoms): 37 s on 4 vCPUs (AMD EPYC).", "r²SCAN+rVV10 single point, 15 runs: from 10 s (52 atoms, 15 k-points, light settings) to 31 s (52 atoms, 20 k-points, spin-polarised) on 16 vCPUs (AMD EPYC), summing to 5.0 min.", "r²SCAN+rVV10 relaxation, 5 runs (spin-polarised): from 54 s (52 atoms, 20 k-points, 12 steps) to 98 s (104 atoms, 48 k-points, 2 steps) on 16 vCPUs (AMD EPYC), summing to 5.9 min.", "r²SCAN+rVV10 single point with band energies, 2 runs (52 atoms, 96 k-points, spin-polarised): 81 s (bands at 21 k-points) and 92 s (bands at 83 k-points) on 16 vCPUs (AMD EPYC).", "Together these used 3.7 vCPU-hours."]}}